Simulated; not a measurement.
{"formula": "Y2NiAl6Si4", "space_group": "R-3m", "property": "orbital make-up of the electronic states", "method": {"name": "r²SCAN, with Löwdin's projections of the states", "program": "our DFT code", "known_error": "In our tests on 61 crystals, our DFT code and VASP agreed within 0.05 eV on a centre and 1 point on a share nine times in ten, but another choice of orbitals often changes a share by 10 to 60% of itself, and typically moves a centre by 0.1 eV, or by 0.3 for an early metal's d and 0.7 for a metal's p."}, "notes": ["Our DFT code projects the states on free atoms' orbitals, made orthogonal by Löwdin's method, and our own script averages over energy, so counts and shares are approximate.", "A shell's centre is the mean energy of the middle 80% of its filled states, over all its element's atoms, and its marks are the means around their 10% and 90% points. Its count includes its share of the bonds, so a formally empty shell has one too.", "Energies are from the Fermi level, and states are counted down to −12 eV, or −17 for Y 4d, Al 3p and Si 3p. A shell may have gaps between its marks, so its centre is a mean and needn't be a level. Weight in a distant band can pull a mark far out, and the centre too.", "Densities of states are of both spins, and are converged to about 5%, except beside narrow peaks and in dips. Those at the Fermi level are averaged over about 0.1 eV, so beside a steep edge they take in its tail.", "The rest of the states lies in shells that aren't named, such as most elements' outer s, or in no orbital, as between the atoms. Most metals' empty p shells aren't projected on, so their neighbours' counts and shares take in part of that weight.", "The d shell of Y is wide enough to take in part of the neighbours' states, so its weight in the filled states and at the Fermi level can be too high."], "values": {"filled_shells": {"Y 4d": {"electrons_per_atom": 2.1, "centre_eV": -2.96, "lower_mark_eV": -7.5, "upper_mark_eV": -0.7}, "Ni 3d": {"electrons_per_atom": 8.9, "centre_eV": -2.49, "lower_mark_eV": -3.6, "upper_mark_eV": -1.6}, "Al 3p": {"electrons_per_atom": 2.0, "centre_eV": -4.37, "lower_mark_eV": -9.3, "upper_mark_eV": -1.2}, "Si 3p": {"electrons_per_atom": 3.2, "centre_eV": -3.32, "lower_mark_eV": -6.2, "upper_mark_eV": -1.3}}, "states_at_the_fermi_level_per_eV_per_atom": 0.21, "mean_states_per_eV_per_atom_in_ranges_from_the_fermi_level": {"−1.5 to 0 eV": 0.27, "−0.3 to 0 eV": 0.2, "0 to 0.3 eV": 0.22, "0 to 1.5 eV": 0.37}, "shares_at_the_fermi_level_percent": {"Y 4d": 29, "Al 3p": 27, "Si 3p": 18, "Ni 3d": 5, "the rest": 21}, "states_at_the_fermi_level_per_eV_per_atom_of_its_element": {"Y 4d": 0.4, "Ni 3d": 0.13, "Al 3p": 0.13, "Si 3p": 0.13}}, "structure": {"cell": {"a": 4.095, "c": 50.591}, "sites": [["Y", "6c", 0, 0, 0.4325], ["Ni", "3a", 0, 0, 0], ["Al", "6c", 0, 0, 0.047], ["Al", "6c", 0, 0, 0.1847], ["Al", "6c", 0, 0, 0.3201], ["Si", "6c", 0, 0, 0.1346], ["Si", "6c", 0, 0, 0.2678]], "relaxed_in": "r²SCAN", "starting_structure": "a calculated one, made by putting other elements into a structure from the Materials Project or the Crystallography Open Database and relaxing it with the learned potential PET-OMat"}, "ground_state": {"method": "r²SCAN", "program": "our DFT code", "energy_above_hull_meV_per_atom": 0, "magnetic_order": "none"}, "notes_on_the_results": {"notes": ["Within 1.5 eV of the Fermi level the density of states, per eV and atom and averaged over about 0.1 eV, is highest (0.57) at +1.25 eV. Within 1.5 eV of the Fermi level it is lowest (0.19) at −0.30 eV."]}, "run_times": {"this_property": ["Our DFT code, r²SCAN single point with density of states (13 atoms, 10×10×10 k-mesh, 19×19×19 k-mesh for the density of states): 53 s on 16 vCPUs (AMD EPYC)."]}}